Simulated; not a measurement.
{"formula": "CaNiO3", "space_group": "P6_3mc", "property": "point defect", "of": {"defect": "Ni vacancy"}, "method": {"name": "r²SCAN supercell at one k-point, searched from several starting structures in PBEsol, corrected for its size, and set against HSE06's band edges", "program": "VASP 6.6.1, with our DFT code for the band edges and the permittivity, and pydefect 0.10.1 for the correction"}, "notes": ["Charges from +2 to −4 were calculated, in a supercell of 80 atoms whose images lie 9.6 Å apart. There, at one mean-value k-point, away from Γ, VASP relaxed 13 defect structures with PBEsol, and then, with r²SCAN, the best at each charge that the defect held. A relaxation stops, often at its first step in the second functional, once it is predicted to gain under 4 meV more in the first or 8 meV in the second, and that gain is counted. One that runs out of steps may have up to 50 meV left. The size correction (after Kumagai and Oba) uses a static permittivity of 17 to 21 by axis.", "The host's Ni may turn high-spin beside a defect, which wasn't sought, so lower states may have been missed.", "The remaining notes are on the crystal's structure and ground state.", "The gap in r²SCAN is typically 20 to 30% too narrow, by our tests."], "caution": "Some of these results are doubtful; see the notes after them.", "structure": {"cell": {"a": 5.204, "c": 4.785}, "sites": [["Ca", "2b", "1/3", "2/3", 0], ["Ni", "2a", 0, 0, 0.1336], ["O", "6c", 0.1568, 0.8432, 0.3797]], "relaxed_in": "r²SCAN", "starting_structure": "a calculated one from the Materials Project"}, "values": {"stable_charges": null, "transition_levels": null, "formation_energy_with_fermi_level_at_valence_band_top_eV": null, "formation_energy_with_fermi_level_in_mid_gap_eV": null}, "ground_state": {"method": "r²SCAN", "program": "our DFT code", "energy_above_hull_meV_per_atom": 55, "magnetic_order": "none"}, "notes_on_the_results": {"notes": ["The band edges are HSE06's, by our DFT code, 2.9 eV apart. Aligned by the mean electrostatic potential, HSE06's valence-band top lies 0.84 eV below r²SCAN's, and its conduction-band bottom 0.53 eV above r²SCAN's, whose gap is 1.58 eV with the supercell's settings. Unless it is said below, a deep level stays put while those edges move, so its depth changes by that edge's shift.", "The defect's levels aren't settled, since at a charge of −2 and −4 the whole cell rearranged. Started from the same rearrangement, the perfect supercell falls by 4.09 eV in PBEsol, so at the search's rough settings the crystal itself isn't stable.", "These further numbers aren't settled. States at a charge of −2 and −4 aren't counted, since the whole cell rearranged. If they are counted, then by r²SCAN's own states, at −2 and −4, (−2/−4) lies 1.29 eV above the valence-band top. A rearranged cell's energy may include the 4.09 eV that the perfect supercell gains too. The formation energy in mid-gap is then −0.75 eV, under the conditions of growth that favour the defect most.", "The remaining notes are on the crystal's structure and ground state.", "The crystal's relaxation moved far from the starting structure.", "The crystal lies 55 meV per atom above another structure of this formula, one from our own calculations in space group P6_322."], "on_the_method": {"known_error": "This sort of defect wasn't checked systematically, but donors' levels deeper than 0.1 eV were 0.4 eV from measured ones on average, and anion vacancies' 0.6 eV; formation energies were 0.5 eV off for Schottky and Frenkel pairs, nearly all in halides, and a like calculation of neutral oxygen vacancies was 0.8 eV off."}}, "run_times": {"this_property": ["Our DFT code, r²SCAN single point (10 atoms, 5×5×5 k-mesh): 6 s on 4 vCPUs (Intel Xeon).", "Our DFT code, HSE06 single point with band energies (10 atoms, 5×5×5 k-mesh, bands at 3 k-points): 29 s on 16 vCPUs (Intel Xeon).", "Our DFT code, r²SCAN single point with band energies (10 atoms, 6×6×6 k-mesh, bands at 4 k-points): 9 s on 4 vCPUs (Intel Xeon).", "Our DFT code, r²SCAN DFPT Γ-point phonons, permittivity and Born charges with their ground state (10 atoms, 150 k-points, further k-points of its own for the field's response): 45 s on 16 vCPUs (Intel Xeon).", "pydefect, finite-size charge corrections, 14 runs: 2 to 5 s each on 4 vCPUs, summing to 41 s.", "Its runs, timed or not, include those on the perfect crystal, and any on an element, but not those behind its hull of competing phases."]}}